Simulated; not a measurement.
{"formula": "CeWO4Cl", "space_group": "P2_1/c", "property": "relaxed structure and ground state", "method": {"name": "HSEsol", "program": "The DFT code and perhaps", "in_general": "The crystal is relaxed with density functional theory in a plane-wave PAW code, using HSEsol, a hybrid of PBEsol with a quarter of exact exchange at short range, with spin. DFT starts from a learned potential's guess (PET-MAD or PET-OMat) where that lies near the starting structure, and from the starting structure too where the guess goes far. A few collinear magnetic orders are tried wherever a moment survives, and the relaxation keeps the starting symmetry unless such an order lowers it. All this is at 0 K, for perfectly ordered crystals, without zero-point energy, spin–orbit coupling, a Hubbard U or long-range dispersion forces. Here r²SCAN relaxes each crystal first and searches its magnetic orders. HSEsol then relaxes it again on a coarser k-mesh, and its energy is corrected to the usual mesh by the change that r²SCAN shows between the two. In HSE06, where we tested it, that leaves an error of about 2 meV per atom in an insulator, and up to 20 in a metal. Where both functionals give a crystal no moments and a gap of over 0.15 eV, and r²SCAN shows that the coarser mesh displaces its structure, that is corrected in the same way.", "caveats": ["Elemental Ce has several states of the f electrons in HSEsol, and we haven't checked that the lowest is found. So a formation energy is less sure than usual.", "HSEsol keeps HSE06's screening length, which HSE06's authors chose partly by its agreement with 13 solids' measured band gaps, and this crystal may have been among them."]}, "notes": ["Ce's 4f electrons are in the valence. Functionals often place such levels poorly, and we haven't tested HSEsol on them.", "Elemental Ce has several states of the f electrons in HSEsol, and we haven't checked that the lowest is found. So a formation energy is less sure than usual."], "values": {"volume_Å3_per_atom": 15.42, "density_g_per_cm3": 6.51, "formation_energy_eV_per_atom": -2.753, "band_gap_eV": 2.61, "least_direct_gap_eV": 2.61, "magnetic_order": "antiferromagnetic", "net_spin_moment_μB_per_formula_unit": 0.0, "largest_atomic_spin_moment_μB": 0.95}, "structure": {"cell": {"a": 19.479, "b": 5.91, "c": 7.648, "beta": 101.29}, "sites": [["Ce", "4e", 0.1048, 0.1923, 0.1786], ["Ce", "4e", 0.3952, 0.6928, 0.5742], ["W", "4e", 0.177, 0.7486, 0.487], ["W", "4e", 0.3231, 0.2483, 0.8106], ["O", "4e", 0.133, 0.0198, 0.474], ["O", "4e", 0.1352, 0.0145, 0.9092], ["O", "4e", 0.1692, 0.6846, 0.7149], ["O", "4e", 0.2326, 0.2467, 0.2421], ["O", "4e", 0.2675, 0.7427, 0.0092], ["O", "4e", 0.3306, 0.1833, 0.0461], ["O", "4e", 0.3653, 0.5141, 0.2747], ["O", "4e", 0.3672, 0.5194, 0.8415], ["Cl", "4e", 0.0099, 0.7313, 0.6315], ["Cl", "4e", 0.4901, 0.2316, 0.1214]], "relaxed_in": "HSEsol", "starting_structure": "a measured one from the Crystallography Open Database", "before_relaxation": {"space_group": "Pc", "cell": {"a": 19.606, "b": 5.895, "c": 7.801, "beta": 101.47}, "sites": [["Ce", "2a", 0, 0.0523, 0], ["Ce", "2a", 0.2076, 0.447, 0.8499], ["Ce", "2a", 0.5, 0.0542, 0.7458], ["Ce", "2a", 0.7077, 0.4475, 0.1028], ["W", "2a", 0.2817, 0.0029, 0.1087], ["W", "2a", 0.4254, 0.4984, 0.9294], ["W", "2a", 0.7819, 0.0014, 0.9141], ["W", "2a", 0.9262, 0.497, 0.7389], ["O", "2a", 0.2398, 0.276, 0.586], ["O", "2a", 0.2408, 0.2702, 0.1498], ["O", "2a", 0.2746, 0.0764, 0.8788], ["O", "2a", 0.335, 0.494, 0.9282], ["O", "2a", 0.3714, 0.008, 0.673], ["O", "2a", 0.4269, 0.4361, 0.705], ["O", "2a", 0.47, 0.243, 0.0193], ["O", "2a", 0.4741, 0.2338, 0.4542], ["O", "2a", 0.7403, 0.2711, 0.8424], ["O", "2a", 0.7413, 0.2776, 0.3952], ["O", "2a", 0.7705, 0.0649, 0.1379], ["O", "2a", 0.834, 0.487, 0.669], ["O", "2a", 0.8715, 0.028, 0.4291], ["O", "2a", 0.9343, 0.4565, 0.9679], ["O", "2a", 0.9731, 0.239, 0.2623], ["O", "2a", 0.9741, 0.2463, 0.7056], ["Cl", "2a", 0.0917, 0.4903, 0.0445], ["Cl", "2a", 0.1145, 0.0108, 0.8077], ["Cl", "2a", 0.5919, 0.4882, 0.7957], ["Cl", "2a", 0.615, 0.0153, 0.0579]]}}, "measured": ["The calculation began from the structure of COD 7714752 (Jiao et al., Dalton Transactions, 2023, doi:10.1039/d3dt03640e)."], "notes_on_the_results": {"notes": ["Relaxed CeWO₄Cl: space group P2_1/c, 56 atoms in the primitive cell, 15.42 Å³ per atom, 6.51 g/cm³", "The crystal began in space group Pc with 56 atoms in the primitive cell, and ended within 0.03 Å of this higher symmetry.", "Neighbours: Ce1 and Ce2 have 6 O at 2.44 to 2.54 Å and 3 Cl at 2.93 to 3.09 Å [1 more Cl at 3.85 to 3.86 Å]. W1 and W2 have 5 O (4 at 1.74 to 1.82 and 1 at 2.09 to 2.10 Å) [WO₅ trigonal bipyramid]. O1, O2, O7 and O8 have 1 W at 1.80 to 1.81 Å and 2 Ce at 2.44 to 2.49 Å. O3 and O6 have 2 W (1 at 1.82 and 1 at 2.09 to 2.10 Å) (155° apart) and 1 Ce at 2.54 Å. O4 and O5 have 1 W at 1.74 Å and 1 Ce at 2.46 to 2.47 Å. Cl1 and Cl2 have 3 Ce at 2.93 to 3.09 Å. The shortest Ce–W distance is 3.42 Å, W–W 3.82 Å and Ce–Ce 3.88 Å.", "DFT ends in this structure from the starting structure.", "Formation energy: −2.753 eV per atom, from fcc Ce (space group Fm-3m, ferromagnetic in the lowest state that our search found in HSEsol), bcc W (space group Im-3m), O₂ molecules and Cl₂ molecules.", "Magnetism: undecided, since HSEsol can't rank its best parallel and opposed orders. The results here are for the one that is antiferromagnetic, with no net moment. Spins are parallel out to 3.88 Å, and opposed in all of the Ce1–Ce1 pairs at 4.99 Å and in all of the Ce2–Ce2 pairs at 5.00 Å. The spins form (100) layers 4.0 to 5.5 Å apart, two up and two down. The moments within atomic spheres, whose radii are about 0.4 of each atom's shortest bond and so grow with it, are Ce2 ±0.95, Ce1 ±0.95 μB. r²SCAN searched the magnetic orders from 42 collinear starts, and its best with opposed spins was then relaxed in HSEsol too. In HSEsol that lies within 0.1 meV per Ce of parallel spins, which is too little to rank them. The order that can't be ranked against this one has a net moment. The hybrid's coarser k-mesh shifts r²SCAN's own difference between the two by 7 meV per Ce, and may shift the hybrid's by much of that. So that difference isn't given as the energy between orders.", "r²SCAN had relaxed the crystal to 15.85 Å³ per atom.", "The first relaxation, in r²SCAN, raised the symmetry, so HSEsol was also started from the starting structure. That gave no result.", "Band gap (HSEsol): 2.61 eV, direct, at Γ. On this structure r²SCAN's gap is 0.39 eV, from the zone-boundary point k = (0.5, 0, 0) to Γ, and its least direct gap is 0.40 eV. Here k is in the reciprocal axes of the conventional cell."]}, "run_times": {"this_calculation": ["The learned potential PET-MAD, first guess at the structure, which DFT may not use (56 atoms): 25 s on 4 vCPUs (AMD EPYC).", "r²SCAN single point, 180 runs (56 atoms): from 3.3 min to 65 min (both of those: 18 k-points, spin-polarised, light settings) on 16 vCPUs, summing to 60 h.", "r²SCAN single point, 13 runs (56 atoms, spin-polarised): from 17 min to 2.3 h (both of those: 50 k-points) on 32 vCPUs, summing to 13 h.", "r²SCAN relaxation, with its SCF unconverged, 12 runs (56 atoms, spin-polarised): from 7.4 min (12 k-points) to 50 min (50 k-points) on 16 vCPUs, summing to 4.7 h.", "r²SCAN relaxation, 12 runs (56 atoms, spin-polarised): from 22 min (12 k-points, 8 steps) to 3.0 h (50 k-points, 8 steps) on 32 vCPUs, summing to 20 h.", "r²SCAN single point, with its SCF unconverged, 19 runs (56 atoms): from 6.1 min (18 k-points, spin-polarised, light settings) to 55 min (50 k-points, spin-polarised) on 16 vCPUs, summing to 6.2 h.", "r²SCAN single point, with its SCF unconverged (56 atoms, 4 k-points, spin-polarised): 17 min on 4 vCPUs (Intel Xeon).", "HSEsol single point, with its SCF unconverged, 3 runs (56 atoms, 4 k-points, spin-polarised): 4.2 to 5.0 min each on 32 vCPUs, summing to 14 min.", "HSEsol single point, with its SCF unconverged (56 atoms, 4 k-points, spin-polarised): 3.3 min on 16 vCPUs (AMD EPYC).", "HSEsol single point, 4 runs (56 atoms, 4 k-points, spin-polarised): 21 min to 2.6 h each on 32 vCPUs, summing to 6.1 h.", "HSEsol single point, 4 runs (56 atoms, 4 k-points, spin-polarised): 1.9 to 3.4 h each on 16 vCPUs, summing to 11 h.", "PBEsol+U single point, with its SCF unconverged, 8 runs (56 atoms, 4 k-points, spin-polarised): 12 to 26 min each on 4 vCPUs (Intel Xeon), summing to 2.5 h.", "PBEsol+U single point, 4 runs (56 atoms, 4 k-points, spin-polarised): 10 to 31 min each on 16 vCPUs, summing to 83 min.", "PBEsol+U search for the lowest filling of the orbitals, with its SCF unconverged, 4 runs (56 atoms, 4 k-points, spin-polarised, light settings): 5.4 to 26 min each on 4 vCPUs, summing to 54 min.", "HSEsol relaxation, with its SCF unconverged, 2 runs (56 atoms, 4 k-points, spin-polarised): 2.0 to 3.4 min each on 32 vCPUs (AMD EPYC).", "HSEsol relaxation, with its SCF unconverged (56 atoms, 4 k-points, spin-polarised): 3.0 min on 16 vCPUs (AMD EPYC).", "HSEsol relaxation, 2 runs (56 atoms, 4 k-points, spin-polarised, 8 steps): 4.5 to 7.9 h each on 32 vCPUs (AMD EPYC).", "HSEsol relaxation, unfinished, 2 runs (56 atoms, 4 k-points, spin-polarised): 5.0 h each on 16 vCPUs.", "r²SCAN single point with band energies, 2 runs (56 atoms, 50 k-points, spin-polarised): 17 min (bands at 10 k-points) and 22 min (bands at 66 k-points) on 16 vCPUs (AMD EPYC).", "HSEsol single point with band energies, with its SCF unconverged (56 atoms, 8 k-points, bands at 1 k-point, spin-polarised): 2.8 min on 32 vCPUs (AMD EPYC).", "HSEsol single point with band energies (56 atoms, 8 k-points, bands at 1 k-point, spin-polarised): 37 min on 32 vCPUs (AMD EPYC).", "Together these used 3184 vCPU-hours."]}}